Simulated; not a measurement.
{"series": "Capture at the levels of B_C–Sc_Si in 4H-SiC", "what_changes": "the charge", "about": "These values are gathered from the members' own records, and the series may have further members that aren't given here. A pair of members is compared in the methods that have both. The methods disagree on it if two put it in opposite orders, each by more than any stated margin, and it's otherwise too close to tell if one is within that margin. Signs are counted likewise. A percentage is null where the mean size is within the margin. Agreement between methods doesn't show that they're right.", "quantities": [{"quantity": "the level above the valence band, in eV", "methods_and_checks": ["DFT, in supercells of 120 to 224 sites, with the screened hybrid HSE06, r²SCAN with 1/ε∞ of exact exchange (DD-r²SCAN), the middle-range hybrid HISS and plain r²SCAN. Each has its own band edges and its own curves, along the line between the two charges' minima. A small v is a vacancy. HSE06's levels passed their lab check, missing 55 measured ones, mostly in Si, Ge and GaN, by 0.13 eV on average (10% of the gap), while HISS's and r²SCAN's failed it. HSE06's differences within a host missed by 0.14 eV, nearly their own mean size, its only three in oxides were about 0.4 eV too shallow, and no gate oxide or silicon nitride was checked."], "members": [{"member": "(+3/+2)", "note": "It lies on the hexagonal site of C and the hexagonal site of Si. +2 is never the stable charge. Its own record has further notes. It's outside the gap in r²SCAN. The search for starts, in HSE06 or r²SCAN, met a state well under its own lowest B_C–Sc_Si(+3), at this charge or another, in which the host had rearranged further or another defect had formed. That state wasn't taken as a start.", "HSE06": 0.33, "DD-r²SCAN": 0.45, "HISS": 0.66}, {"member": "(0/-1)", "note": "It lies on the hexagonal site of C and the quasi-cubic site of Si.", "HSE06": 1.34, "DD-r²SCAN": 1.35, "HISS": 1.53, "r²SCAN": 0.91}, {"member": "(-1/-2)", "note": "It lies on the quasi-cubic site of C and the quasi-cubic site of Si. Its own record has further notes.", "HSE06": 2.36, "DD-r²SCAN": 2.57, "HISS": 2.76, "r²SCAN": 2.02}], "agreement": {"margin": 0.03, "all methods": {"on_each_member's_sign": {"agree": 3, "disagree": 0}, "on_each_pair's_order": {"agree": 3, "disagree": 0}}, "DD-r²SCAN against HSE06": {"on_each_member's_sign": {"agree": 3, "disagree": 0}, "on_each_pair's_order": {"agree": 3, "disagree": 0}, "mean_difference": 0.113, "mean_absolute_difference_as_percent_of_the_mean_size": 8.4, "mean_absolute_difference_in_changes_between_members_as_percent_of_their_mean_size": 9.9}, "HISS against HSE06": {"on_each_member's_sign": {"agree": 3, "disagree": 0}, "on_each_pair's_order": {"agree": 3, "disagree": 0}, "mean_difference": 0.307, "mean_absolute_difference_as_percent_of_the_mean_size": 22.8, "mean_absolute_difference_in_changes_between_members_as_percent_of_their_mean_size": 10.3}, "r²SCAN against HSE06": {"on_each_member's_sign": {"disagree": 0}, "on_each_pair's_order": {"disagree": 0}, "mean_difference": -0.385, "mean_absolute_difference_as_percent_of_the_mean_size": 20.8, "mean_absolute_difference_in_changes_between_members_as_percent_of_their_mean_size": 8.8}}}, {"quantity": "the mean of the two charges' relaxation energies, in eV", "methods_and_checks": ["DFT, in supercells of 120 to 224 sites, with the screened hybrid HSE06, r²SCAN with 1/ε∞ of exact exchange (DD-r²SCAN), the middle-range hybrid HISS and plain r²SCAN. Each has its own band edges and its own curves, along the line between the two charges' minima. A small v is a vacancy. These missed their lab check: 20 in HSE06, mostly in GaN, were too large by 0.17 eV on average (53% of their mean), as an offset and not a factor, though changes within a host were good to 28%."], "members": [{"member": "(+3/+2)", "note": "It lies on the hexagonal site of C and the hexagonal site of Si. +2 is never the stable charge. Its own record has further notes.", "HSE06": 0.34, "DD-r²SCAN": 0.36, "HISS": 0.4}, {"member": "(0/-1)", "note": "It lies on the hexagonal site of C and the quasi-cubic site of Si.", "HSE06": 0.52, "DD-r²SCAN": 0.52, "HISS": 0.56}, {"member": "(-1/-2)", "note": "It lies on the quasi-cubic site of C and the quasi-cubic site of Si. Its own record has further notes.", "HSE06": 0.43, "DD-r²SCAN": 0.44, "r²SCAN": 0.41}]}, {"quantity": "the classical barrier to capturing an electron, in eV, where the level is in the gap and the curves give one under 2.5", "methods_and_checks": ["DFT, in supercells of 120 to 224 sites, with the screened hybrid HSE06, r²SCAN with 1/ε∞ of exact exchange (DD-r²SCAN), the middle-range hybrid HISS and plain r²SCAN. Each has its own band edges and its own curves, along the line between the two charges' minima. A small v is a vacancy. These missed their lab check: half of 16 in HSE06 were 0.12 to 2.3 eV where the measured activation energy is under 0.09, so a high one doesn't show that the real capture is slow."], "members": [{"member": "(+3/+2)", "note": "It lies on the hexagonal site of C and the hexagonal site of Si. +2 is never the stable charge. Its own record has further notes. HSE06's is over 2.5."}, {"member": "(0/-1)", "note": "It lies on the hexagonal site of C and the quasi-cubic site of Si. HSE06's rests on an extended curve."}, {"member": "(-1/-2)", "note": "It lies on the quasi-cubic site of C and the quasi-cubic site of Si. Its own record has further notes.", "HSE06": 0.07, "r²SCAN": 0.02}]}, {"quantity": "the classical barrier to capturing a hole, in eV, where the level is in the gap and the curves give one under 2.5", "methods_and_checks": ["DFT, in supercells of 120 to 224 sites, with the screened hybrid HSE06, r²SCAN with 1/ε∞ of exact exchange (DD-r²SCAN), the middle-range hybrid HISS and plain r²SCAN. Each has its own band edges and its own curves, along the line between the two charges' minima. A small v is a vacancy. These missed their lab check: half of 16 in HSE06 were 0.12 to 2.3 eV where the measured activation energy is under 0.09, so a high one doesn't show that the real capture is slow."], "members": [{"member": "(+3/+2)", "note": "It lies on the hexagonal site of C and the hexagonal site of Si. +2 is never the stable charge. Its own record has further notes.", "HSE06": 0.0, "DD-r²SCAN": 0.01, "HISS": 0.05}, {"member": "(0/-1)", "note": "It lies on the hexagonal site of C and the quasi-cubic site of Si."}, {"member": "(-1/-2)", "note": "It lies on the quasi-cubic site of C and the quasi-cubic site of Si. Its own record has further notes. HSE06's is over 2.5. r²SCAN's rests on an extended curve."}]}]}